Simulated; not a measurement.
{"formula": "TiPO4", "space_group": "Cmcm", "property": "Bader charges", "method": {"name": "r²SCAN+U (U = 1.4 eV on Ti), with Bader's analysis of the density", "program": "our DFT code", "known_error": "In our tests on over 100 crystals, our DFT code's and VASP's mean charges of an element differed by 0.01 e in the median, and by about 0.3 e at most, in perchlorates, where our DFT code's match a calculation with all the electrons."}, "notes": ["A Bader charge is not an oxidation state: in a salt it's usually smaller, and in an alloy it also counts how the atoms share the space.", "Our own script averages the atoms' charges, and gives any maximum of the density on a bond between two like atoms of a non-metal or metalloid to those atoms.", "The remaining notes are on the crystal's structure and ground state.", "r²SCAN+U can choose the wrong magnetic order, or give one to a crystal that really has none.", "A U can give moments to a compound with one d electron that really has none, as it does the metal SrVO₃, and VO₂, whose ions really pair."], "values": {"mean_charges_e": {"Ti": 2.14, "P": 3.89, "O": -1.51}, "mean_basin_volumes_Å3": {"Ti": 8.4, "P": 2.8, "O": 14.1}}, "structure": {"cell": {"a": 5.304, "b": 7.935, "c": 6.434}, "sites": [["Ti", "4a", 0, 0, 0], ["P", "4c", 0, 0.3494, 0.25], ["O", "8f", 0, 0.2423, 0.0541], ["O", "8g", 0.2411, 0.4616, 0.25]], "relaxed_in": "r²SCAN+U (U = 1.4 eV on Ti)", "starting_structure": "a calculated one from the Open Quantum Materials Database"}, "ground_state": {"method": "r²SCAN+U", "program": "our DFT code", "energy_above_hull_meV_per_atom": 0, "magnetic_order": "antiferromagnetic"}, "notes_on_the_results": {"notes": ["The remaining notes are on the crystal's structure and ground state.", "The crystal's relaxation began in space group Pnma with 48 atoms in the primitive cell, and ended within 0.03 Å of the higher symmetry of space group Cmcm."]}, "run_times": {"this_property": ["Our DFT code, r²SCAN+U single point with Bader charges (48 atoms, 72 k-points, spin-polarised): 80 s on 16 vCPUs (Intel Xeon)."]}}